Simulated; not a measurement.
{"formula": "BaSr2BiN", "space_group": "P4/mmm", "property": "plasma frequency and Fermi velocity", "method": {"name": "r²SCAN+rVV10", "program": "The DFT code and BoltzTraP2 26.3.1", "known_error": "In our tests on 28 metals, its plasma frequencies missed the measured ones by 13% in the median and were mostly too high, most of all in the magnets Fe and FeSn, at 1.7 and 2.6 times the measured."}, "caution": "Some of these results are doubtful; see the notes after them.", "structure": {"cell": {"a": 5.247, "c": 5.453}, "sites": [["Ba", "1a", 0, 0, 0], ["Sr", "2e", 0, 0.5, 0.5], ["Bi", "1c", 0.5, 0.5, 0], ["N", "1b", 0, 0, 0.5]], "relaxed_in": "r²SCAN+rVV10", "starting_structure": "a calculated one from the Alexandria database"}, "values": {"plasma_frequency_eV": null, "rms_fermi_velocity_1e5_m_per_s": null, "resistivity_times_mean_free_path_1e-16_ohm_m2": null}, "ground_state": {"method": "r²SCAN+rVV10", "program": "dft", "energy_above_hull_meV_per_atom": 45, "magnetic_order": "none"}, "notes_on_the_results": {"notes": ["BoltzTraP2 interpolated the bands from 5814 irreducible k-points. The sums over the Fermi surface are at 300 K, without spin–orbit coupling. The plasma frequency is Drude's, unscreened. All electrons are taken to have one mean free path λ, which isn't calculated. Correlations that make electrons heavier are left out. The figures below failed a check, so they are only a guide, and aren't given as values.", "The plasma frequency is 0.23 eV in the ab plane and 0.28 along c, with a root mean square of 0.25. The root-mean-square velocity is 2.52 × 10⁵ m/s. On their own k-mesh, these sums have 0.011 states per eV and atom at the Fermi level.", "The resistivity times λ is 2600 × 10⁻¹⁶ Ω m² in the ab plane and 1600 along c, with a harmonic mean of 2200. A product of over 999 isn't given as a value, since it is only rough, and the k-mesh's noise can make it far too low.", "With under 0.02 states per eV and atom at the Fermi level the sums are unsure, since the k-meshes may miss or misjudge such small pockets of carriers. The valence and conduction bands overlap by next to nothing, if at all, so the number of carriers depends strongly on the temperature.", "The remaining notes are on the crystal's structure and ground state.", "The ground state's bands, in r²SCAN+rVV10, touch or overlap only slightly, and that functional can close a real gap."]}, "run_times": {"this_property": ["r²SCAN+rVV10 single point with band energies, 2 runs (5 atoms, 288 k-points): 11 s (bands at 60 k-points) and 11 s (bands at 135 k-points) on 4 vCPUs (AMD EPYC).", "r²SCAN+rVV10 single point with band energies, 10 runs (5 atoms, 288 k-points): from 6 s (bands at 336 k-points) to 23 s (bands at 2,907 k-points) on 16 vCPUs (AMD EPYC), summing to 1.9 min.", "BoltzTraP2, band interpolation and Boltzmann transport, 5 runs (5 atoms, 5 bands): from 3 s (60 irreducible k-points) to 35 s (2,184 irreducible k-points) on 4 vCPUs (AMD EPYC), summing to 50 s.", "BoltzTraP2, band interpolation and Boltzmann transport (5 atoms, 5 bands, 5,814 irreducible k-points): 2.5 min on 32 vCPUs (AMD EPYC).", "Together these used 1.9 vCPU-hours."]}}